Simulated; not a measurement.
{"formula": "PmGd2N3", "space_group": "P-3m1", "property": "magnetic ground state among collinear orders", "method": {"name": "r²SCAN", "program": "our DFT code", "known_error": "On compounds whose moments are Gd's in our tests, it told rightly whether a magnet has a net moment or is an antiferromagnet in 74 of 88, and gave a net moment to 14 of the 68 antiferromagnets. Its competing phases and elements may have used any of our builds. Put on one zero, their energies agreed within 0.13 meV per atom in nine of ten, but about one magnetic run in fifty ended in another state."}, "notes": ["The moments are spins alone, and a site's is that within a sphere whose radius is about 0.4 of its atom's shortest bond.", "A label such as N1 counts that element's sites, in the structure's order.", "The polarisation is averaged over about 0.1 eV.", "Pm is calculated as trivalent, with its 4f electrons held in the core, so their moment and levels are left out. Its PAW file is pslibrary's, regenerated with an added f projector that was set by agreement with VASP.", "r²SCAN can choose the wrong magnetic order in a metal."], "caution": "Some of these results are doubtful; see the notes after them.", "structure": {"cell": {"a": 3.547, "c": 8.693}, "sites": [["Pm", "1a", 0, 0, 0], ["Gd", "2d", "1/3", "2/3", 0.3356], ["N", "1b", 0, 0, 0.5], ["N", "2d", "1/3", "2/3", 0.8284]], "relaxed_in": "r²SCAN", "starting_structure": "a calculated one from the Open Quantum Materials Database"}, "values": {"magnetic_order_without_the_4f_moments_of_Pm": "ferromagnetic", "kind_of_order_is_decided_in_this_method": false, "net_moment_without_the_4f_moments_of_Pm_μB_per_formula_unit": 14.0, "magnetisation_without_the_4f_moments_of_Pm_T": 1.72, "site_moments_without_the_4f_moments_of_Pm_μB": {"Gd": 6.93, "N1": -0.13, "N2": -0.08}, "spin_polarisation_at_fermi_level_percent_without_the_4f_moments_of_Pm": 100, "whole_band_gap_of_the_insulating_spin_eV": 0.92, "list_of_orders": [{"order": "parallel spins", "energy_meV_per_magnetic_atom": 0}, {"order": "spins opposed in none of the Gd–Gd pairs at 3.52 Å, none at 5.00 Å and all at 6.18 Å", "energy_meV_per_magnetic_atom": 1.3}, {"order": "spins opposed in all of the Gd–Gd pairs at 3.52 Å, all at 5.00 Å and all at 6.18 Å", "energy_meV_per_magnetic_atom": 5.9}, {"order": "spins opposed in all of the Gd–Gd pairs at 3.52 Å, all at 5.00 Å and none at 6.18 Å", "energy_meV_per_magnetic_atom": 6.1}]}, "ground_state": {"method": "r²SCAN", "program": "our DFT code", "energy_above_hull_meV_per_atom": 5}, "notes_on_the_results": {"notes": ["By their coarse meshes of k-points, the list's energies can be several meV off.", "The magnetic order is undecided, since the lowest states are too close to rank with confidence. One of them has opposed spins and no net moment, and the values are for another. The pairs that N bridges at over 140° are Gd–N–Gd at 5.00 Å (180°).", "This is the lowest state found from ten collinear starts. The list's distances and energies, per Gd, are from rougher runs with fewer k-points, on the structure relaxed from parallel spins. With the full k-points, and relaxed only where that promised a gain, the best other state lies 0.9 meV per Gd higher. The list leaves out further states, from +7.5 up.", "It is a half-metal, with its gap in the minority spin.", "The ground state's bands, in r²SCAN, touch or overlap only slightly, and that functional can close a real gap."]}}